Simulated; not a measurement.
{"formula": "Mg(ClO4)2·4H2O", "space_group": "C2/m", "property": "spin–orbit splittings at the band edges", "method": {"name": "r²SCAN with spin–orbit coupling", "program": "dft", "known_error": "In our tests on 11 semiconductors with no atom heavier than tellurium, r²SCAN's split-off energies were typically 5% under the measured ones (in Carrier and Wei, arXiv:cond-mat/0403409), while its gaps are usually too narrow, and its spin splittings have had only one test against measurement (Sakano et al., arXiv:1205.3005)."}, "notes": ["The bands, and so the gap, were made self-consistent with spin–orbit coupling, with no atom moved.", "The crystal has an inversion, which with time reversal keeps every level twofold, so no band's spins are split.", "The remaining notes are on the crystal's structure and ground state.", "In a crystal of molecules, the gap in r²SCAN+rVV10 was typically 35 to 45% narrower than by G₀W₀ in our tests."], "values": {"r²SCAN_gap_without_the_coupling_eV": 6.35, "r²SCAN_gap_with_the_coupling_eV": 6.35, "valence_top_at": "Γ", "conduction_bottom_at": "Γ", "valence_spin_splitting_meV": 0, "valence_spin_splitting_coefficient_α_eV_Å": 0, "conduction_spin_splitting_meV": 0, "conduction_spin_splitting_coefficient_α_eV_Å": 0}, "structure": {"cell": {"a": 10.872, "b": 7.788, "c": 6.059, "beta": 112.23}, "sites": [["Mg", "2a", 0, 0, 0], ["H", "8j", 0.0483, 0.3303, 0.1342], ["H", "8j", 0.1513, 0.1, 0.7568], ["Cl", "4i", 0.3013, 0, 0.4049], ["O", "4g", 0, 0.2567, 0], ["O", "4i", 0.1268, 0, 0.8252], ["O", "4i", 0.1568, 0, 0.3382], ["O", "4i", 0.3588, 0, 0.6654], ["O", "8j", 0.1587, 0.3483, 0.6836]], "relaxed_in": "r²SCAN+rVV10", "starting_structure": "a measured one from the Crystallography Open Database"}, "ground_state": {"method": "r²SCAN+rVV10", "program": "dft", "energy_above_hull_meV_per_atom": 36, "magnetic_order": "none"}, "notes_on_the_results": {"notes": ["Without the coupling, neither edge is a threefold level that lies clear of the other bands, so no split-off energy is given.", "The remaining notes are on the crystal's structure and ground state.", "Its volume ends 6% smaller than in the measured structure from which it began. The calculation leaves out thermal and zero-point expansion."]}, "run_times": {"this_property": ["r²SCAN single point (23 atoms, 36 k-points): 10 s on 4 vCPUs (AMD EPYC).", "r²SCAN single point (23 atoms, 175 k-points): 6 s on 16 vCPUs (AMD EPYC).", "r²SCAN single point with band energies (23 atoms, 36 k-points, bands at 86 k-points): 8 s on 16 vCPUs (AMD EPYC).", "r²SCAN single point with band energies (23 atoms, 36 k-points, bands at 5 k-points): 10 s on 4 vCPUs (AMD EPYC).", "r²SCAN+SOC single point with band energies (23 atoms, 36 k-points, with a search for the band edges over many further k-points): 10 s on 16 vCPUs (AMD EPYC).", "Together these used 7.7 vCPU-minutes."]}}